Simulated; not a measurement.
{"formula": "BeS", "space_group": "P6_3mc", "property": "piezoelectric response", "method": {"name": "r²SCAN, from the Berry phases and stresses of strained cells, the Born charges and the vibrations at Γ, at 0 K", "program": "dft", "known_error": "In our tests of r²SCAN on three crystals like wurtzite, d₃₃ was 2 to 20% from the measured one, and a soft crystal's coefficients, or those whose electrons' and atoms' parts largely cancel, can be much further off."}, "notes": ["The coefficients are the independent ones of one domain, in Voigt's notation, with x along a and y in the plane of a and b. e is for a held strain, and d for a free crystal.", "The remaining notes are on the crystal's structure and ground state.", "The gap in r²SCAN is typically 20 to 30% too narrow, by our tests."], "caution": "Some of these results are doubtful; see the notes after them.", "structure": {"cell": {"a": 3.442, "c": 56.259}, "sites": [["Be", "2a", 0, 0, 0], ["Be", "2a", 0, 0, 0.1499], ["Be", "2a", 0, 0, 0.2999], ["Be", "2b", "1/3", "2/3", 0.05], ["Be", "2b", "1/3", "2/3", 0.1999], ["Be", "2b", "1/3", "2/3", 0.3498], ["Be", "2b", "1/3", "2/3", 0.45], ["Be", "2b", "1/3", "2/3", 0.6], ["Be", "2b", "1/3", "2/3", 0.7499], ["Be", "2b", "1/3", "2/3", 0.8999], ["S", "2a", 0, 0, 0.0375], ["S", "2a", 0, 0, 0.1874], ["S", "2a", 0, 0, 0.3373], ["S", "2b", "1/3", "2/3", 0.0875], ["S", "2b", "1/3", "2/3", 0.2374], ["S", "2b", "1/3", "2/3", 0.3873], ["S", "2b", "1/3", "2/3", 0.4875], ["S", "2b", "1/3", "2/3", 0.6374], ["S", "2b", "1/3", "2/3", 0.7874], ["S", "2b", "1/3", "2/3", 0.9375]], "relaxed_in": "r²SCAN", "starting_structure": "a guess, made by putting other elements into another crystal's structure, and relaxing or resizing it with learned potentials"}, "values": {"largest_longitudinal_e_C_per_m2": 0.27, "largest_longitudinal_d_pC_per_N": 1.6, "largest_shear_d_pC_per_N": 2.3, "size_of_hydrostatic_d_pC_per_N": 0.0, "largest_longitudinal_g_mV_m_per_N": 24.5, "largest_thickness_coupling_k2_percent": 0.6, "largest_shear_thickness_coupling_k2_percent": 0.6, "largest_clamped_film_e31f_C_per_m2": 0.21, "largest_harvesting_figure_GPa": 0.7, "e_C_per_m2": {"e15": 0.13, "e31": 0.13, "e33": -0.27}, "d_pC_per_N": {"d15": 2.1, "d31": 0.8, "d33": -1.6}, "elastic_constants_GPa": {"C11": 197, "C12": 56.4, "C13": 39.1, "C33": 215, "C44": 62.2}}, "ground_state": {"method": "r²SCAN", "program": "dft", "energy_above_hull_meV_per_atom": 0, "magnetic_order": "none"}, "notes_on_the_results": {"notes": ["The longitudinal e is largest in size along c, at −0.27 C/m². Of that, −0.79 comes from the electrons with the atoms held, and +0.52 from the atoms' shifts, which follow the vibration at 563 cm⁻¹ (78% Be and 22% S, by kinetic energy).", "A plate's most nearly longitudinal thickness vibration has a coupling k² of up to 0.6%, with the plate's normal along c. Along it, the static permittivity with the cell held is 7.1, and the stiffness against stretching is 215 GPa. A shear thickness vibration's k² is up to 0.6%, with the normal along any direction 32° from c. Its motion is along (x, y, z) = (0.90, 0.00, −0.44) if the normal lies between x and z, with an e of 0.18 C/m² in size and a stiffness at zero field of 78.3 GPa. The static permittivity along that normal is 7.1.", "In a film that its substrate holds in the plane, the transverse coefficient e₃₁,f, which is the charge on its faces for a stretch in the plane, is up to 0.21 C/m² in size, with the film's normal along any direction 62° from c. With that normal, e₃₁,f is −0.21 C/m² for a stretch along (x, y, z) = (−0.47, 0.00, 0.88) if the normal lies between x and z, against +0.03 for one across that. Of the −0.21, −0.63 comes from the electrons with the atoms held, and +0.42 from the atoms' shifts, to which the vibration at 564 cm⁻¹ (78% Be and 22% S, by kinetic energy) gives +0.27. The harvesting figure e₃₁,f²/ε is up to 0.7 GPa, with the normal along any direction 62° from c, where the film's relative permittivity is 7.1.", "In size, the largest longitudinal d is 1.6 pC/N, along c. The largest voltage coefficient g of a plate with electrodes on its faces, which is d over the free crystal's permittivity, both along its normal, is 24.5 mV m/N, along c. The largest shear coefficient of any cut is 2.3 pC/N in size, with the field along any direction 30° from c, and the shear in a plane that contains the field. The hydrostatic coefficient, which is the polarisation that an equal pressure on all sides gives, is 0.0 pC/N in size. For a field along the polar axis, in whichever sense gives the larger result, the least of the three principal strain coefficients is −0.8 pC/N. That is no further from zero than its error of 0.8 pC/N, so its sign isn't settled.", "The electrons' and the atoms' parts largely cancel, so e and the figures that follow from it are rough."]}, "run_times": {"this_property": ["r²SCAN DFPT Γ-point phonons, permittivity and Born charges with their ground state (40 atoms, 49 k-points, further k-points of its own for the field's response): 3.8 min on 16 vCPUs (AMD EPYC).", "r²SCAN single point with Berry-phase polarisation, 3 runs (40 atoms, 49 k-points): 82 to 88 s each on 4 vCPUs (AMD EPYC), summing to 4.3 min.", "r²SCAN single point with Berry-phase polarisation, 2 runs (40 atoms, 49 k-points): 40 to 42 s each on 16 vCPUs (AMD EPYC).", "Together these used 1.7 vCPU-hours."]}}